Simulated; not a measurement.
{"material": "TaB₂ on 4H-SiC(000-1)", "family": "contacts to silicon carbide", "design": {"semiconductor": "4H-SiC", "face": "(000-1)", "contact": "TaB2"}, "name": "TaB₂ on 4H-SiC(000-1)", "semiconductor": "4H-SiC", "semiconductor_face": "(000-1)", "contact": "TaB2", "contact_structure": "AlB₂ type", "contact_space_group": "P6/mmm", "spin": "none, so any magnetic order is left out", "terminating_element": null, "segregated_element": null, "method": "Periodic cells of alternating semiconductor and contact, each with two interfaces and its own orientation of the contact, which takes the strain. The learned potential PET-MAD chose each cell's endings and arrangement. Our DFT code then relaxed all but the semiconductor's middle in r²SCAN (PAW, 480 eV). A barrier joins r²SCAN's Fermi level to the bulk's HSE06 band edges through the electrostatic potential in that middle, with spin–orbit coupling in the valence edge. It is the named face's, and the interface energy is the mean of that face's and the opposite one's. The interface energy is against the bulk semiconductor and the strained contact, whose strain energy is the learned potential's, at the chemical potentials given, which are in the middle of any range that is left free, and against the pure element for any added atoms. That with no reservoir has each cell at the potentials that favour it least, of those that the two crystals allow. A relaxation has settled once its forces are under 0.12 eV/Å and the next step promises under 0.03 eV, or once they are under 0.35 eV/Å and two steps have gained under 0.03 eV.", "check_against_measurements": {"summary": "This method failed its comparison with measurements on such contacts. Against 8 published barriers of cleanly laid or reacted contacts on bare 6H-SiC, it was 0.39 eV off (root mean square), and 0.18 eV too high on average. Seven more, on oxygen-covered 3C-SiC, were 0.71 eV too low. Over all 15, the difference between two contacts was 0.51 eV off, which is worse than the 0.41 eV of predicting none, and had the right sign in only 12 of 23 pairs that differ by 0.2 eV or more. Most compounds, and interface energies, are unchecked. The calculated gaps are 0.11 to 0.14 eV under the measured ones in Hara's thesis (Kyoto University). So these values are this method's, and aren't known to be a real contact's.", "properties": {}}, "notes": ["with one cell, the barrier is that of the arrangement found, and another search could give a different one", "on this polar face the barrier is rough, as the potential's slope in the semiconductor's middle is followed in a straight line to the face", "every interface is clean and at 0 K; the search lets the outer 3 to 4 Å of each crystal mix, which for a reactive metal can take up most or all of the contact, as that may be only 11 Å thick", "the search is short and can miss the lowest arrangement, and the barriers have no image lowering or band bending", "the k-mesh is shifted to leave out the zone's centre, so states at a band's very edge aren't sampled; a negative barrier means that the Fermi level lies in the band, and its size is rough", "VASP supplied the band edges' small steps from the k-mesh to the true extrema, and the spin–orbit shift", "the search could add or remove outer atoms, so the element that meets the contact needn't be the one that usually ends this face"], "electron_barrier_eV": 0.37, "hole_barrier_eV": 2.77, "hse06_band_gap_eV": 3.14, "interface_energy_J_per_m2": 1.39, "interface_energy_with_no_reservoir_J_per_m2": 2.74, "values_are": "means over the cells", "cells_without_a_result": 0, "barrier_standard_error_eV": 0.27, "barrier_standard_error_is": "from the 0.27 eV by which such a contact's cells usually scatter", "chemical_potentials_against_the_elements_eV": {"Si": -0.36, "C": -0.36, "Ta": -1.02, "B": -0.51}, "cells": [{"contact_face": "(0001)", "contact_strains_percent": [-0.5, -0.5], "area_angstrom2": 24.6, "formula": "C24B24Si27Ta15", "electron_barrier_eV": 0.37, "hole_barrier_eV": 2.77, "interface_energy_J_per_m2": 1.39, "rough_electron_barrier_at_the_opposite_face_eV": 0.06, "k_mesh": [6, 6, 1], "largest_force_eV_per_angstrom": 0.05, "relaxation_settled": true, "thickest_mixed_layer_angstrom": 0.0, "contact_atoms": 39, "contact_atoms_over_3.6_angstrom_from_the_semiconductors": 30, "structure_from_the_learned_potential": {"lattice_angstrom": [[4.614, 2.664, 0.0], [-4.614, 2.664, 0.0], [0.003, -1.778, 37.182]], "species": ["B", "B", "B", "B", "B", "B", "Ta", "Ta", "Ta", "Si", "Si", "Si", "C", "C", "C", "Si", "Si", "Si", "C", "C", "C", "Si", "Si", "Si", "C", "C", "C", "Si", "Si", "Si", "C", "C", "C", "Si", "Si", "Si", "C", "C", "C", "Si", "Si", "Si", "C", "C", "C", "Si", "Si", "Si", "C", "C", "C", "Si", "Si", "Si", "C", "C", "C", "Si", "Si", "Si", "Ta", "Ta", "Ta", "B", "B", "B", "B", "B", "B", "Ta", "Ta", "Ta", "B", "B", "B", "B", "B", "B", "Ta", "Ta", "Ta", "B", "B", "B", "B", "B", "B", "Ta", "Ta", "Ta"], "cartesian_positions_angstrom": [[-4.612, 2.668, -13.985], [1.539, 2.668, -13.985], [-1.536, 2.668, -13.985], [0.001, 1.78, -13.968], [-3.075, 1.78, -13.968], [-1.537, 4.444, -13.968], [-3.075, 3.556, -12.401], [-1.537, 0.892, -12.401], [0.001, 3.556, -12.401], [-1.537, 2.665, -10.359], [1.538, 2.665, -10.359], [-4.613, 2.665, -10.359], [-3.075, 3.553, -9.77], [-0.0, 3.553, -9.77], [-1.538, 0.889, -9.77], [-3.074, 3.554, -7.858], [0.002, 3.553, -7.859], [3.078, 3.554, -7.859], [-1.536, 4.441, -7.266], [1.54, 4.441, -7.264], [0.001, 1.777, -7.264], [0.001, 1.778, -5.346], [1.539, 4.442, -5.346], [-1.536, 4.441, -5.348], [1.54, 0.89, -4.733], [-1.536, 0.889, -4.733], [0.001, 3.553, -4.733], [1.538, 0.888, -2.832], [-1.538, 0.888, -2.832], [0.0, 3.552, -2.832], [-1.538, 2.664, -2.209], [0.0, 0.0, -2.209], [1.538, 2.664, -2.209], [-1.538, 2.664, -0.315], [0.0, 0.0, -0.315], [1.538, 2.664, -0.315], [1.538, 0.888, 0.315], [-1.538, 0.888, 0.315], [0.0, 3.552, 0.315], [1.538, 0.888, 2.203], [-1.538, 0.888, 2.203], [0.0, 3.552, 2.203], [0.0, 1.776, 2.826], [1.538, 4.44, 2.826], [-1.538, 4.44, 2.826], [0.0, 1.777, 4.715], [1.538, 4.44, 4.715], [-1.538, 4.44, 4.715], [1.538, 0.889, 5.359], [-1.538, 0.889, 5.358], [0.0, 3.552, 5.359], [-1.539, 0.885, 7.234], [1.538, 0.885, 7.234], [-0.0, 3.549, 7.235], [1.537, 2.661, 7.868], [-1.538, 2.661, 7.868], [-0.0, -0.002, 7.868], [-1.536, 2.662, 9.725], [0.002, 0.002, 9.725], [1.543, 2.664, 9.725], [-3.071, 1.778, 11.62], [0.006, 1.778, 11.62], [-1.532, 4.441, 11.62], [-1.533, 0.889, 13.222], [1.543, 0.889, 13.222], [0.005, 3.553, 13.222], [1.543, 2.666, 13.24], [0.005, 0.002, 13.24], [-1.533, 2.666, 13.24], [-3.07, 1.777, 14.899], [3.082, 1.777, 14.899], [0.006, 1.777, 14.899], [0.006, 3.553, 16.559], [1.543, 0.89, 16.559], [-1.532, 0.89, 16.559], [1.543, 2.666, 16.558], [-1.533, 2.666, 16.558], [0.005, 0.002, 16.558], [-3.071, 1.777, 18.217], [3.081, 1.777, 18.217], [0.005, 1.777, 18.217], [0.005, 3.553, 19.891], [1.543, 0.889, 19.891], [-1.533, 0.889, 19.891], [1.542, 2.666, 19.891], [-1.533, 2.666, 19.891], [0.004, 0.002, 19.891], [-3.071, 1.777, 21.565], [3.08, 1.777, 21.565], [0.005, 1.777, 21.565]]}, "structure_relaxed_in_r2scan": {"lattice_angstrom": [[4.614, 2.664, 0.0], [-4.614, 2.664, 0.0], [0.002, -1.78, 37.194]], "species": ["B", "B", "B", "B", "B", "B", "Ta", "Ta", "Ta", "Si", "Si", "Si", "C", "C", "C", "Si", "Si", "Si", "C", "C", "C", "Si", "Si", "Si", "C", "C", "C", "Si", "Si", "Si", "C", "C", "C", "Si", "Si", "Si", "C", "C", "C", "Si", "Si", "Si", "C", "C", "C", "Si", "Si", "Si", "C", "C", "C", "Si", "Si", "Si", "C", "C", "C", "Si", "Si", "Si", "Ta", "Ta", "Ta", "B", "B", "B", "B", "B", "B", "Ta", "Ta", "Ta", "B", "B", "B", "B", "B", "B", "Ta", "Ta", "Ta", "B", "B", "B", "B", "B", "B", "Ta", "Ta", "Ta"], "cartesian_positions_angstrom": [[-4.613, 2.665, -14.018], [1.539, 2.665, -14.018], [-1.537, 2.665, -14.018], [0.001, 1.776, -14.024], [-3.075, 1.776, -14.024], [-1.537, 4.44, -14.024], [-3.075, 3.555, -12.463], [-1.537, 0.891, -12.463], [0.001, 3.555, -12.463], [-1.537, 2.668, -10.39], [1.538, 2.668, -10.39], [-4.613, 2.668, -10.39], [-3.075, 3.555, -9.745], [0.001, 3.555, -9.745], [-1.537, 0.891, -9.745], [-3.075, 3.554, -7.866], [0.0, 3.554, -7.866], [3.076, 3.554, -7.866], [-1.538, 4.442, -7.247], [1.538, 4.442, -7.247], [0.0, 1.778, -7.247], [0.0, 1.777, -5.35], [1.538, 4.441, -5.35], [-1.538, 4.441, -5.351], [1.538, 0.889, -4.722], [-1.538, 0.889, -4.722], [0.0, 3.552, -4.722], [1.538, 0.888, -2.832], [-1.538, 0.888, -2.832], [0.0, 3.552, -2.832], [-1.538, 2.664, -2.209], [0.0, 0.0, -2.209], [1.538, 2.664, -2.209], [-1.538, 2.664, -0.315], [0.0, 0.0, -0.315], [1.538, 2.664, -0.315], [1.538, 0.888, 0.315], [-1.538, 0.888, 0.315], [0.0, 3.552, 0.315], [1.538, 0.888, 2.203], [-1.538, 0.888, 2.203], [0.0, 3.552, 2.203], [0.0, 1.776, 2.826], [1.538, 4.44, 2.826], [-1.538, 4.44, 2.826], [0.0, 1.776, 4.722], [1.538, 4.441, 4.722], [-1.537, 4.44, 4.722], [1.539, 0.889, 5.354], [-1.538, 0.889, 5.353], [0.0, 3.552, 5.354], [-1.537, 0.889, 7.244], [1.539, 0.889, 7.245], [0.001, 3.552, 7.246], [1.539, 2.665, 7.863], [-1.537, 2.665, 7.863], [0.001, 0.001, 7.863], [-1.54, 2.657, 9.746], [-0.002, 0.005, 9.746], [1.546, 2.663, 9.746], [-3.075, 1.774, 11.619], [0.003, 1.776, 11.619], [-1.535, 4.437, 11.619], [-1.536, 0.885, 13.207], [1.54, 0.885, 13.208], [0.002, 3.549, 13.209], [1.54, 2.662, 13.236], [0.002, -0.001, 13.236], [-1.536, 2.662, 13.236], [-3.073, 1.773, 14.897], [3.078, 1.773, 14.897], [0.002, 1.773, 14.896], [0.002, 3.548, 16.54], [1.54, 0.884, 16.54], [-1.535, 0.884, 16.54], [1.54, 2.662, 16.534], [-1.535, 2.662, 16.534], [0.002, -0.002, 16.534], [-3.073, 1.772, 18.185], [3.078, 1.772, 18.185], [0.003, 1.772, 18.185], [0.003, 3.544, 19.852], [1.541, 0.881, 19.852], [-1.535, 0.881, 19.852], [1.541, 2.662, 19.857], [-1.535, 2.662, 19.857], [0.003, -0.002, 19.857], [-3.073, 1.774, 21.523], [3.078, 1.774, 21.523], [0.003, 1.774, 21.523]]}}], "notes_on_the_results": {"notes": ["the search could add or remove atoms at the chemical potentials given, as if from a reservoir, and the interface energy includes what that gained; had the two crystals been their only source, with pure elements left over, the same cells would give 2.74 J/m², or less if those elements reacted in turn"]}, "run_times": ["structure search with the learned potential PET-MAD, 2 runs (90 to 200 atoms): 376 to 935 s each on 16 vCPUs (AMD EPYC, Intel Xeon).", "r²SCAN relaxation in our DFT code (90 atoms): 108 s on 16 vCPUs (AMD EPYC).", "r²SCAN single point in our DFT code (90 atoms): 249 s on 16 vCPUs (AMD EPYC)."]}